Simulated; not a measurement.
{"subject": "A step of wet etching: the Ge–Ge bond of Ge(GeH₃)(OH)₂–GeH₃, attacked in water by OH⁻, with 6 further water molecules", "context": "The cluster is a free molecule that stands for one site of germanium, with no lattice to hold it. The etchant is met in TMAH, KOH and ammonia baths. Clusters and etchants are crossed systematically, so this needn't be a workable etch, and one step's rate isn't a film's etch rate.", "cluster_smiles": "[OH][Ge:1]([OH])([GeH3])[GeH3:2]", "etchant_smiles": "[OH-:3]", "numbered_atoms": "1 is the centre, 2 leaves it, and 3 or an atom like it attacks. Protons on N, O, S and halogens are free to move, so the names are of the starting forms.", "total_charge": -1, "method": {"search": "A learned potential (OrbMol-v2), with a correction for the solvent that we fitted to DFT, searched at random for the complexes, intermediates and saddles, with protons passing directly or by way of the other molecules. It kept only paths on which the named etchant breaks the named bond, though a water may bind the centre too, and which leave the cluster's other bonds whole. So an attack by another of the molecules, on another bond or on a capping group may be faster. Most of that search ran on a quicker network that we taught to copy the potential, which then refined the lowest. All structures are closed shells, so no path by way of radicals, or of the solid's own electrons and holes, was searched.", "structures_and_vibrations": "B3LYP-D4 in PySCF, in a C-PCM continuum of water with SMD's radii (but at least 2 Å for metals), then converged the lowest candidates, followed each saddle downhill to both its ends by relaxations in short steps, and gave the vibrations, by differences of its forces. Its basis is def2-SVP on H to F, and def2-TZVP on heavier atoms without the main groups' f functions, with diffuse functions on N, chalcogens and halogens. Every structure, vibration and energy here is from DFT or beyond. ", "energies": "Final energies are single points by PySCF, in the def2-TZVPD basis with density fitting, in SMD's continuum of water at 25 °C, with SMD18's radii for Br and I and at least 2 Å for each metal. Elements past Kr have def2's scalar-relativistic core potentials, and there is no other relativity, no spin–orbit coupling and no counterpoise correction. The second continuum is C-PCM, with 1.2 times the van der Waals radii (1.32 Å for H, and at least 2.4 Å for metals) and no surface tensions. The values in a vacuum are on the same structures. There most ions with two or more negative charges don't bind their last electrons, which only the basis holds in. CCSD(T) is a composite estimate of its basis limit in a vacuum, with ωB97M-V's solvation energy added: Hartree–Fock in quadruple zeta, MP2's correlation extrapolated from triple and quadruple zeta (both by PySCF), and Psi4's DLPNO-CCSD(T) less its local MP2 in triple zeta, with its normal cut-offs, but for a tight one on pairs and looser ones on triples. The bases are jun-cc-pV(n+d)Z for H, B to F and Al to Cl, cc-pwCVnZ for the d block, and aug-cc-pwCVnZ less its highest diffuse shell for the heavier p block, with core potentials from Cu on. The d block's outer cores and the heavier p block's d shells are correlated, and other cores are frozen. On 14 small reactions of ours, the local approximation was 0.014 eV (0.6% of their mean size) from canonical CCSD(T) on average, and at most 0.04 eV (3%), and bound every complex a little too weakly.", "charges_and_bond_orders": "Charges, Wiberg's bond orders (both in intrinsic atomic orbitals) and frontier levels are ωB97M-V's in SMD. Atoms are numbered by their lines in that point's own structure, and angles are in degrees.", "free_energies": "A free energy adds to each method's energy the zero-point and thermal terms of a rigid rotor and harmonic oscillator, with Grimme's free-rotor entropy for soft modes, at 1 mol/L. Each state is the lowest arrangement that was found for it, with no symmetry number or entropy of conformers, so values are for one bond. Changes of conformer and of hydrogen bonds, the moves of protons away from an intermediate's centre or within the reactants' and products' complexes, and a metal's uptake of water are all taken to be fast.", "barriers_and_rates": "The barrier is the largest rise in free energy along the path, from the separate reactants, their complex, or any intermediate that is reached before that rise's top. B3LYP-D4, with estimated thermal terms, judges which minima off the path are so reached. But where such a minimum seemed deep enough to raise the barrier, and its way in lay within about 30 kJ/mol of that top, ωB97M-V at 25 °C settles it for all methods. Every method's barrier is along the path that is lowest by ωB97M-V, which needn't be its own lowest. Rates are Eyring's, with no tunnelling or recrossing. The continuum is that of pure water at 25 °C at every temperature, which is a rough stand-in for a hot or concentrated bath, and its own entropy is counted in the energy. Bringing molecules together costs a gas's entropy here, so a barrier from the separate reactants probably grows too fast with temperature, by roughly 15 kJ/mol in 100 K, and these rates give no reliable activation energy."}, "known_errors": "These calculations missed their check against measurements, in every method. On 31 measured rates of molecules in water, ωB97M-V's barriers are 13 kJ/mol (17%) off on average, which is over a hundredfold in rate. It orders 49 of 53 clearly different pairs of molecules' rates rightly, but its differences are about as far off as the measured ones are large. Against 19 etch rates of Si, Ge and their compounds, each taken as one site's barrier, it's 27 kJ/mol (30%) off, and orders only 16 of 21 clear pairs rightly, so it doesn't predict selectivities. Its 22 activation energies are 30 kJ/mol (51%) too low on average. No molecule tested an oxidation, fluoride's attack on Si, or any bond of Si or Ge but Si–O, and nothing tested HfO₂, ZrO₂, a low-k film or any III–V compound but AlN. For bonds of Ge, ωB97M-V rightly makes SiGe slower than Si in TMAH, but with a barrier 40 kJ/mol (46%) too high. That of Ge in H₂O₂ is 57 (83%) too high, which wrongly makes it slower than Si there, though it really etches far faster. Water's own path also runs in such a bath, so a barrier above water's doesn't mean that this etchant slows the step. In our own tests, three new searches in place of the one, with an earlier and less thorough way of following them up, moved 102 barriers by 4 kJ/mol (6%) on average, 13 of them by over 10, and by at most 26. Converging and vibrating the structures again in a triple-zeta basis on every atom moved 21 smaller cases' barriers by 1.2 kJ/mol (1.4%) on average, and by at most 4. The forces leave out the grid's response. Adding it, on a finer grid, moved 34 structures' free energies by 0.3 kJ/mol on average (0.4% of a typical barrier), and by at most 3.", "separate_reactants": {"about": "The zero of every level is the cluster alone at 1 mol/L, and the etchant together with its waters at 1 mol/L, each in the continuum. The etchant's waters are arranged as in a further search, for forms with fewer hydrogen bonds, whose softer vibrations lower the free energy. ", "cluster": {"centre": "Ge2", "centre's_charge": 0.92, "centre's_neighbours": [{"atoms": "Ge2–Ge5", "group": "GeH₃, which leaves", "length_ang": 2.448, "bond_order": 0.93, "charge": 0.25}, {"atoms": "Ge2–O1", "group": "OH", "length_ang": 1.833, "bond_order": 0.74, "charge": -0.89, "hydrogen_bonds_accepted": 0, "angle_from_the_leaving_atom": 109}, {"atoms": "Ge2–O3", "group": "OH", "length_ang": 1.833, "bond_order": 0.74, "charge": -0.89, "hydrogen_bonds_accepted": 0, "angle_from_the_leaving_atom": 109}, {"atoms": "Ge2–Ge4", "group": "GeH₃", "length_ang": 2.439, "bond_order": 0.95, "charge": 0.28, "angle_from_the_leaving_atom": 123}], "highest_filled_eV": -9.224, "lowest_empty_eV": 0.907}, "etchant_with_its_waters": {"molecules": "OH⁻ + 6 H₂O", "highest_filled_eV": -10.06}}, "mechanism": "associative: the centre takes a new group, and the bond breaks afterwards", "lowest_path_found": [{"point": "the reactants' complex", "molecules": "Ge₃H₇O₂⁻ + 7 H₂O", "free_energy_at_25_C_kJ_per_mol": {"ωB97M-V": 9.8, "PBE0-D3(BJ)": 2.2, "r²SCAN-D4": -2.6, "LC-ωPBE-D3(BJ)": 13.4, "ωB97M-V in C-PCM": -5.0}, "energy_without_thermal_terms_by_ωB97M-V_kJ_per_mol": -70.5, "centre": "Ge2", "centre's_charge": 0.91, "centre's_neighbours": [{"atoms": "Ge2–Ge5", "group": "GeH₃, which leaves", "length_ang": 2.452, "bond_order": 0.91, "charge": 0.22}, {"atoms": "Ge2–O1", "group": "OH", "length_ang": 1.851, "bond_order": 0.69, "charge": -0.87, "hydrogen_bonds_accepted": 1, "angle_from_the_leaving_atom": 106}, {"atoms": "Ge2–O3", "group": "O", "length_ang": 1.768, "bond_order": 0.89, "charge": -0.96, "hydrogen_bonds_accepted": 3, "angle_from_the_leaving_atom": 110}, {"atoms": "Ge2–Ge4", "group": "GeH₃", "length_ang": 2.446, "bond_order": 0.93, "charge": 0.23, "angle_from_the_leaving_atom": 118}]}, {"point": "saddle 1", "what": "Between the two ends of its descents, Ge2–O11 forms and H26 moves from O11 to O6.", "unstable_mode_per_cm": "879i", "that_mode_mostly_changes": ["O11–H26", "O6–H26"], "free_energy_at_25_C_kJ_per_mol": {"ωB97M-V": 40.3, "PBE0-D3(BJ)": 37.5, "r²SCAN-D4": 33.2, "LC-ωPBE-D3(BJ)": 41.4, "ωB97M-V in C-PCM": 29.6}, "energy_without_thermal_terms_by_ωB97M-V_kJ_per_mol": -24.3, "centre": "Ge2", "centre's_charge": 0.92, "centre's_neighbours": [{"atoms": "Ge2–Ge5", "group": "GeH₃, which leaves", "length_ang": 2.44, "bond_order": 0.94, "charge": 0.26}, {"atoms": "Ge2–O1", "group": "OH", "length_ang": 1.822, "bond_order": 0.74, "charge": -0.87, "hydrogen_bonds_accepted": 1, "angle_from_the_leaving_atom": 113}, {"atoms": "Ge2–O3", "group": "OH", "length_ang": 1.86, "bond_order": 0.68, "charge": -0.85, "hydrogen_bonds_accepted": 1, "angle_from_the_leaving_atom": 102}, {"atoms": "Ge2–Ge4", "group": "GeH₃", "length_ang": 2.444, "bond_order": 0.93, "charge": 0.26, "angle_from_the_leaving_atom": 122}, {"atoms": "Ge2–O11", "group": "OH", "length_ang": 2.884, "bond_order": 0.08, "charge": -0.87, "hydrogen_bonds_accepted": 2, "angle_from_the_leaving_atom": 76}], "other_changing_bonds": [{"atoms": "O6–H26", "length_ang": 1.205, "bond_order": 0.44}, {"atoms": "O11–H26", "length_ang": 1.222, "bond_order": 0.43}]}, {"point": "intermediate 1", "what": "an adduct", "molecules": "Ge₃H₉O₃⁻ + 6 H₂O", "free_energy_at_25_C_kJ_per_mol": {"ωB97M-V": 20.3, "PBE0-D3(BJ)": 24.8, "r²SCAN-D4": 20.2, "LC-ωPBE-D3(BJ)": 25.0, "ωB97M-V in C-PCM": 20.6}, "energy_without_thermal_terms_by_ωB97M-V_kJ_per_mol": -57.1, "centre": "Ge2", "centre's_charge": 0.92, "centre's_neighbours": [{"atoms": "Ge2–Ge5", "group": "GeH₃, which leaves", "length_ang": 2.448, "bond_order": 0.92, "charge": 0.22}, {"atoms": "Ge2–O1", "group": "OH", "length_ang": 2.046, "bond_order": 0.44, "charge": -0.86, "hydrogen_bonds_accepted": 2, "angle_from_the_leaving_atom": 92}, {"atoms": "Ge2–O3", "group": "OH", "length_ang": 1.983, "bond_order": 0.51, "charge": -0.89, "hydrogen_bonds_accepted": 1, "angle_from_the_leaving_atom": 94}, {"atoms": "Ge2–Ge4", "group": "GeH₃", "length_ang": 2.446, "bond_order": 0.93, "charge": 0.23, "angle_from_the_leaving_atom": 125}, {"atoms": "Ge2–O12", "group": "OH", "length_ang": 1.872, "bond_order": 0.64, "charge": -0.8, "hydrogen_bonds_accepted": 2, "angle_from_the_leaving_atom": 114}]}, {"point": "saddle 2", "what": "Between the two ends of its descents, Ge2–Ge5 breaks.", "unstable_mode_per_cm": "65i", "that_mode_mostly_changes": ["Ge2–Ge5"], "free_energy_at_25_C_kJ_per_mol": {"ωB97M-V": 59.9, "PBE0-D3(BJ)": 62.4, "r²SCAN-D4": 57.5, "LC-ωPBE-D3(BJ)": 82.5, "ωB97M-V in C-PCM": 40.0}, "energy_without_thermal_terms_by_ωB97M-V_kJ_per_mol": -22.1, "centre": "Ge2", "centre's_charge": 1.26, "centre's_neighbours": [{"atoms": "Ge2–Ge5", "group": "GeH₃, which leaves", "length_ang": 3.245, "bond_order": 0.24, "charge": -0.34}, {"atoms": "Ge2–O1", "group": "OH", "length_ang": 1.83, "bond_order": 0.7, "charge": -0.87, "hydrogen_bonds_accepted": 1, "angle_from_the_leaving_atom": 176}, {"atoms": "Ge2–O3", "group": "OH", "length_ang": 1.817, "bond_order": 0.73, "charge": -0.88, "hydrogen_bonds_accepted": 0, "angle_from_the_leaving_atom": 81}, {"atoms": "Ge2–Ge4", "group": "GeH₃", "length_ang": 2.43, "bond_order": 0.91, "charge": 0.27, "angle_from_the_leaving_atom": 82}, {"atoms": "Ge2–O6", "group": "OH", "length_ang": 1.841, "bond_order": 0.66, "charge": -0.81, "hydrogen_bonds_accepted": 2, "angle_from_the_leaving_atom": 80}], "other_imaginary_modes_counted_as_real_per_cm": ["18i"]}, {"point": "intermediate 2", "what": "an intermediate with the bond broken and a new group on the centre", "molecules": "Ge₂H₆O₃ + GeH₃⁻ + 6 H₂O", "free_energy_at_25_C_kJ_per_mol": {"ωB97M-V": 50.7, "PBE0-D3(BJ)": 53.1, "r²SCAN-D4": 47.9, "LC-ωPBE-D3(BJ)": 71.6, "ωB97M-V in C-PCM": 36.3}, "energy_without_thermal_terms_by_ωB97M-V_kJ_per_mol": -28.5, "centre": "Ge2", "centre's_charge": 1.33, "centre's_neighbours": [{"atoms": "Ge2–Ge5", "group": "GeH₃, which leaves", "length_ang": 4.201, "bond_order": 0, "charge": -0.4}, {"atoms": "Ge2–O1", "group": "OH", "length_ang": 1.819, "bond_order": 0.72, "charge": -0.85, "hydrogen_bonds_accepted": 1, "angle_from_the_leaving_atom": 102}, {"atoms": "Ge2–O3", "group": "OH", "length_ang": 1.807, "bond_order": 0.73, "charge": -0.82, "hydrogen_bonds_accepted": 2, "angle_from_the_leaving_atom": 49}, {"atoms": "Ge2–Ge4", "group": "GeH₃", "length_ang": 2.434, "bond_order": 0.92, "charge": 0.28, "angle_from_the_leaving_atom": 71}, {"atoms": "Ge2–O6", "group": "OH", "length_ang": 1.797, "bond_order": 0.78, "charge": -0.86, "hydrogen_bonds_accepted": 1, "angle_from_the_leaving_atom": 145}], "imaginary_modes_counted_as_real_per_cm": ["36i"]}, {"point": "saddle 3", "what": "Between the two ends of its descents, H14 moves from O3 to Ge5.", "unstable_mode_per_cm": "1400i", "that_mode_mostly_changes": ["O3–H14", "Ge5–H14"], "free_energy_at_25_C_kJ_per_mol": {"ωB97M-V": 72.7, "PBE0-D3(BJ)": 67.9, "r²SCAN-D4": 54.4, "LC-ωPBE-D3(BJ)": 84.0, "ωB97M-V in C-PCM": 54.5}, "energy_without_thermal_terms_by_ωB97M-V_kJ_per_mol": 1.7, "centre": "Ge2", "centre's_charge": 1.31, "centre's_neighbours": [{"atoms": "Ge2–Ge5", "group": "GeH₄, which leaves", "length_ang": 4.138, "bond_order": 0, "charge": -0.08}, {"atoms": "Ge2–O1", "group": "OH", "length_ang": 1.831, "bond_order": 0.69, "charge": -0.85, "hydrogen_bonds_accepted": 1, "angle_from_the_leaving_atom": 113}, {"atoms": "Ge2–O3", "group": "O", "length_ang": 1.766, "bond_order": 0.86, "charge": -0.91, "hydrogen_bonds_accepted": 3, "angle_from_the_leaving_atom": 43}, {"atoms": "Ge2–Ge4", "group": "GeH₃", "length_ang": 2.433, "bond_order": 0.92, "charge": 0.25, "angle_from_the_leaving_atom": 74}, {"atoms": "Ge2–O6", "group": "OH", "length_ang": 1.816, "bond_order": 0.74, "charge": -0.87, "hydrogen_bonds_accepted": 1, "angle_from_the_leaving_atom": 137}], "other_changing_bonds": [{"atoms": "O3–H14", "length_ang": 1.293, "bond_order": 0.34}, {"atoms": "Ge5–H14", "length_ang": 1.803, "bond_order": 0.6}]}, {"point": "the products' complex", "molecules": "Ge₂H₅O₃⁻ + GeH₄ + 6 H₂O", "free_energy_at_25_C_kJ_per_mol": {"ωB97M-V": -9.0, "PBE0-D3(BJ)": 0.6, "r²SCAN-D4": -13.6, "LC-ωPBE-D3(BJ)": -4.3, "ωB97M-V in C-PCM": -15.5}, "energy_without_thermal_terms_by_ωB97M-V_kJ_per_mol": -77.9, "centre": "Ge2", "centre's_charge": 1.31, "centre's_neighbours": [{"atoms": "Ge2–Ge5", "group": "GeH₄, which leaves", "length_ang": 4.343, "bond_order": 0, "charge": 0.38}, {"atoms": "Ge2–O1", "group": "OH", "length_ang": 1.847, "bond_order": 0.66, "charge": -0.86, "hydrogen_bonds_accepted": 1}, {"atoms": "Ge2–O3", "group": "O", "length_ang": 1.748, "bond_order": 0.92, "charge": -0.96, "hydrogen_bonds_accepted": 3}, {"atoms": "Ge2–Ge4", "group": "GeH₃", "length_ang": 2.436, "bond_order": 0.91, "charge": 0.23}, {"atoms": "Ge2–O6", "group": "OH", "length_ang": 1.806, "bond_order": 0.76, "charge": -0.91, "hydrogen_bonds_accepted": 0}], "imaginary_modes_counted_as_real_per_cm": ["6i"]}], "barrier": {"at_25_C_kJ_per_mol": {"ωB97M-V": 72.7, "PBE0-D3(BJ)": 67.9, "r²SCAN-D4": 60.1, "LC-ωPBE-D3(BJ)": 84.0, "ωB97M-V in C-PCM": 59.5}, "range_over_the_methods_kJ_per_mol": 24.5, "that_range_as_percent_of_ωB97M-V's_barrier": 34, "by_ωB97M-V_it_runs": "from the separate reactants to saddle 3", "its_parts_by_ωB97M-V_kJ_per_mol": {"energy_in_a_vacuum": -82.0, "the_continuum": 83.7, "zero_point_energy": 4.7, "thermal_enthalpy": -6.5, "minus_T_times_entropy": 72.8}, "the_same_rise_by_the_structures'_B3LYP-D4_kJ_per_mol": 73.9}, "rates": [{"celsius": 25, "barrier_by_ωB97M-V_kJ_per_mol": 72.7, "log10_of_the_rate_per_second_with_1_mol_per_L_of_etchant": {"ωB97M-V": 0.1, "PBE0-D3(BJ)": 0.9, "r²SCAN-D4": 2.3, "LC-ωPBE-D3(BJ)": -1.9, "ωB97M-V in C-PCM": 2.4}, "log10_of_the_dilute_rate_constant_from_the_separate_reactants_by_ωB97M-V_L_per_mol_s": 0.1}, {"celsius": 80, "barrier_by_ωB97M-V_kJ_per_mol": 85.7, "log10_of_the_rate_per_second_with_1_mol_per_L_of_etchant": {"ωB97M-V": 0.2, "PBE0-D3(BJ)": 0.9, "r²SCAN-D4": 2.5, "LC-ωPBE-D3(BJ)": -1.5, "ωB97M-V in C-PCM": 2.9}}], "net_reaction": {"about": "That bond's reaction with the neutral reagent, between separate molecules in the continuum with no explicit water, each at 1 mol/L but for water, which is pure. Against eight measured equilibria, ωB97M-V's net reactions are 28 kJ/mol (109%) too favourable for the four in which HF replaces a borate's OH, and 6 (47%) off on average for the rest.", "smiles": "O + [OH][Ge]([OH])([GeH3])[GeH3] >> [GeH4] + [OH][Ge]([OH])([OH])[GeH3]", "free_energy_at_25_C_kJ_per_mol": {"ωB97M-V": -26.6, "PBE0-D3(BJ)": -15.2, "r²SCAN-D4": -27.3, "LC-ωPBE-D3(BJ)": -22.6, "CCSD(T)": -22.3, "ωB97M-V in C-PCM": -28.3}, "energy_without_thermal_terms_by_ωB97M-V_kJ_per_mol": -6.7}, "starts_in_the_search": 9072, "series": ["Ge–GeH₃, with OH or GeH₃ on the centre, in which what changes is the number of GeH₃ groups on the centre", "Ge(GeH₃)–GeH₃, with H or OH on the centre, in which what changes is the number of OH groups on the centre", "Ge(GeH₃)–GeH₃, with OH or F on the centre, in which what changes is the number of F groups on the centre", "M(OH)₂ with two M′H₃ groups, one of which leaves, in which what changes is the elements M and M′", "Ge(GeH₃)(OH)₂–GeH₃ with each etchant"], "structures_ang": {"the separate cluster": ["O -1.349 -1.132 1.211", "Ge -0.415 0.057 0.174", "O -1.645 1.314 -0.341", "Ge 1.050 1.229 1.732", "Ge 0.430 -1.097 -1.813", "H -1.805 -1.797 0.670", "H -2.152 1.022 -1.116", "H 0.211 1.858 2.860", "H 2.054 0.228 2.332", "H 1.812 2.332 0.977", "H 1.154 -0.086 -2.721", "H 1.410 -2.206 -1.389", "H -0.755 -1.722 -2.577"], "the reactants' complex": ["O 1.175 0.845 1.187", "Ge -0.254 -0.252 1.610", "O -1.066 -0.699 0.104", "Ge -1.675 1.207 2.965", "Ge 0.700 -2.242 2.677", "O 0.359 2.854 -0.495", "O 2.692 -0.474 -0.756", "O 2.193 1.799 -2.338", "O -1.636 1.258 -1.591", "O 0.488 -1.762 -1.630", "O -3.602 -1.362 0.403", "O 0.189 0.235 -3.557", "H 1.797 0.375 0.584", "H -0.418 2.397 -0.899", "H -2.801 0.391 3.632", "H -2.321 2.291 2.077", "H -0.862 1.904 4.076", "H -0.411 -3.247 3.050", "H 1.680 -2.946 1.713", "H 1.469 -1.878 3.966", "H 0.663 2.202 0.185", "H 3.463 -1.033 -0.580", "H 1.976 -1.079 -1.085", "H 1.586 2.269 -1.718", "H 2.519 1.038 -1.811", "H -1.123 0.969 -2.376", "H -1.453 0.531 -0.919", "H -0.162 -1.401 -0.916", "H 0.372 -2.723 -1.656", "H -2.634 -1.106 0.292", "H -4.096 -0.613 0.038", "H 0.280 -0.566 -2.993", "H 0.915 0.820 -3.240"], "saddle 1": ["O -1.378 -0.650 0.620", "Ge 0.235 -1.449 0.338", "O -0.267 -2.651 -0.989", "Ge 0.893 -2.787 2.275", "Ge 1.818 -0.027 -0.855", "O -1.307 0.465 3.018", "O -0.909 0.828 -3.506", "O -0.606 -1.881 -3.541", "O -0.667 3.696 -0.229", "O 1.271 3.163 1.765", "O 0.999 0.535 2.286", "O -1.965 1.446 -1.018", "H -1.433 -0.254 1.546", "H -0.895 -3.316 -0.665", "H 0.679 -4.288 1.978", "H 2.383 -2.556 2.588", "H 0.052 -2.400 3.506", "H 3.170 -0.047 -0.118", "H 2.034 -0.558 -2.288", "H 1.299 1.417 -0.929", "H -1.410 -0.223 3.691", "H -1.547 1.036 -4.206", "H -0.794 -0.156 -3.550", "H -0.480 -2.180 -2.601", "H 0.215 -2.126 -3.993", "H -0.136 0.495 2.736", "H -1.125 2.861 -0.516", "H 0.598 3.328 1.070", "H 1.198 2.188 1.963", "H -0.178 3.988 -1.013", "H 1.600 0.217 2.974", "H -1.743 0.676 -0.434", "H -1.604 1.209 -1.904"], "intermediate 1": ["O -1.324 -1.501 -0.745", "Ge 0.068 -0.002 -0.776", "O 1.349 1.501 -0.593", "Ge 1.622 -1.450 0.438", "Ge -0.067 0.212 -3.211", "O -0.329 -0.851 3.599", "O -2.150 -2.053 1.795", "O 2.288 2.258 1.761", "O -0.168 -3.472 -2.182", "O -1.529 3.335 -1.352", "O -0.281 1.703 2.662", "O -1.169 1.051 0.154", "H -1.835 -1.849 0.876", "H 1.015 2.298 -1.033", "H 2.782 -1.846 -0.503", "H 0.958 -2.745 0.943", "H 2.241 -0.721 1.650", "H 1.045 -0.618 -3.890", "H -1.423 -0.287 -3.758", "H 0.116 1.685 -3.648", "H 0.553 -1.217 3.434", "H -1.492 -1.634 2.392", "H -2.107 -1.258 -1.263", "H 2.883 1.551 2.053", "H 1.967 1.960 0.854", "H -0.605 -2.753 -1.648", "H 0.388 -2.994 -2.815", "H -1.431 2.526 -0.794", "H -1.114 3.090 -2.193", "H -0.646 1.508 1.764", "H 0.657 1.940 2.474", "H -0.270 0.092 3.291", "H -1.989 0.544 0.267"], "saddle 2": ["O 0.253 -0.601 -1.650", "Ge -0.139 -1.698 -0.238", "O 1.451 -2.578 -0.220", "Ge -2.251 -2.683 -0.928", "Ge -0.638 -3.573 2.363", "O -0.156 -0.409 1.076", "O 0.780 3.208 -1.952", "O 2.050 1.267 1.197", "O 0.606 3.539 0.825", "O -1.685 1.894 0.735", "O 2.462 1.109 -1.541", "O -1.442 1.514 -2.028", "H 1.105 -0.115 -1.574", "H 1.443 -3.220 0.510", "H -2.673 -2.148 -2.312", "H -2.071 -4.208 -0.975", "H -3.295 -2.306 0.134", "H -0.797 -2.985 3.836", "H -1.928 -4.504 2.408", "H 0.412 -4.710 2.748", "H 0.851 4.269 1.413", "H -0.038 2.667 -2.073", "H 0.737 3.483 -1.009", "H 1.292 0.638 1.224", "H 2.372 1.190 0.271", "H 1.200 2.777 1.062", "H -1.202 1.051 0.897", "H -0.989 2.579 0.839", "H -0.342 -0.847 1.925", "H 3.236 1.078 -2.123", "H 1.945 1.918 -1.797", "H -1.669 1.702 -1.088", "H -0.879 0.703 -1.956"], "intermediate 2": ["O -1.171 -2.336 -0.286", "Ge 0.240 -1.247 -0.652", "O -0.554 0.374 -0.570", "Ge 1.466 -1.711 -2.702", "Ge -1.285 1.207 -3.701", "O 1.337 -1.323 0.769", "O 0.115 -0.914 3.134", "O 1.097 2.281 0.634", "O -2.391 -1.609 2.127", "O 3.306 0.576 0.733", "O -0.172 1.848 2.983", "O -2.384 1.077 1.394", "H 2.659 -0.174 0.723", "H -0.823 0.682 -1.494", "H 2.291 -2.988 -2.483", "H 0.448 -1.896 -3.834", "H 2.377 -0.505 -2.966", "H -2.017 0.117 -4.616", "H -2.135 2.443 -4.260", "H -0.062 1.421 -4.710", "H 0.880 -1.171 1.646", "H -0.793 -1.215 2.892", "H 0.040 0.066 3.187", "H 1.953 1.796 0.662", "H 0.504 1.665 0.145", "H -2.538 -0.656 1.918", "H -2.018 -1.964 1.289", "H 3.773 0.514 -0.114", "H 0.367 2.101 2.185", "H -1.761 1.442 2.057", "H -0.014 2.531 3.651", "H -0.945 -3.276 -0.378", "H -1.793 0.845 0.640"], "saddle 3": ["O -0.422 -2.690 -0.338", "Ge 0.499 -1.153 -0.718", "O -0.732 0.106 -0.583", "Ge 1.724 -1.241 -2.818", "Ge -1.533 1.368 -3.294", "O 1.705 -0.974 0.627", "O 0.509 -0.970 3.077", "O 0.303 2.348 0.583", "O -1.695 -2.405 2.125", "O 2.966 1.443 0.509", "O -0.637 1.564 2.987", "O -2.551 0.141 1.415", "H 2.584 0.528 0.531", "H -1.078 0.616 -1.719", "H 2.712 -2.419 -2.782", "H 0.718 -1.424 -3.965", "H 2.485 0.084 -2.987", "H -2.465 2.637 -3.279", "H -0.354 1.897 -4.191", "H -2.297 0.470 -4.336", "H 1.277 -0.966 1.527", "H -0.265 -1.536 2.850", "H 0.133 -0.062 3.145", "H 1.270 2.172 0.553", "H -0.088 1.558 0.124", "H -2.135 -1.542 1.934", "H -1.261 -2.623 1.269", "H 3.358 1.527 -0.374", "H -0.244 1.963 2.162", "H -1.919 0.120 0.646", "H -0.634 2.263 3.657", "H 0.142 -3.477 -0.417", "H -2.075 0.679 2.079"], "the products' complex": ["O 0.938 -2.497 0.488", "Ge 0.591 -1.192 -0.773", "O -0.705 -0.193 -0.157", "Ge 0.235 -2.162 -2.979", "Ge 0.283 2.915 -2.150", "O 2.177 -0.329 -0.782", "O 2.495 0.952 1.666", "O 1.557 -1.344 2.945", "O -2.242 -1.414 1.601", "O -0.134 1.759 1.452", "O -0.838 0.009 3.521", "O -2.613 0.262 -1.934", "H -0.359 1.031 0.776", "H 1.562 2.786 -1.308", "H -1.040 -3.023 -2.947", "H 0.069 -1.036 -4.013", "H 1.439 -3.043 -3.363", "H -0.918 3.181 -1.227", "H 0.437 4.094 -3.131", "H 0.049 1.620 -2.945", "H 2.339 0.148 0.070", "H 2.289 0.146 2.196", "H 1.620 1.404 1.609", "H 1.336 -1.798 2.098", "H 0.712 -0.915 3.218", "H -3.148 -1.111 1.442", "H -1.683 -0.967 0.889", "H -0.463 2.587 1.073", "H -0.630 0.774 2.941", "H -2.215 0.859 -2.584", "H -1.429 -0.537 2.950", "H 0.165 -3.067 0.628", "H -1.877 0.099 -1.269"]}, "run_times": ["search by a learned potential (OrbMol-v2) plus a model of solvation (33 atoms): 721 s on 32 vCPUs (Intel Xeon).", "convergence of saddles, with the descents to their ends, by B3LYP-D4 in C-PCM water, in PySCF, 3 runs (33 atoms): 995 to 1,944 s each on 16 vCPUs (AMD EPYC, Intel Xeon).", "relaxation of the lowest candidates by B3LYP-D4 in C-PCM water, in PySCF, 4 runs (33 atoms): 688 to 1,115 s each on 16 vCPUs (AMD EPYC, Intel Xeon).", "vibrations by B3LYP-D4 in C-PCM water, in PySCF, 7 runs (33 atoms): 899 to 1,829 s each on 32 vCPUs (AMD EPYC, Intel Xeon).", "search by a learned potential (OrbMol-v2) plus a model of solvation, 3 runs (11 to 20 atoms): 85 to 803 s each on 16 vCPUs (AMD EPYC, Intel Xeon).", "relaxation of the lowest candidates by B3LYP-D4 in C-PCM water, in PySCF, 5 runs (3 to 20 atoms): 17 to 267 s each on 4 vCPUs (AMD EPYC).", "vibrations by B3LYP-D4 in C-PCM water, in PySCF, 2 runs (13 to 20 atoms): 180 to 323 s each on 16 vCPUs (AMD EPYC, Intel Xeon).", "search by a learned potential (OrbMol-v2) plus a model of solvation, 2 runs (3 to 5 atoms): 10 to 15 s each on 4 vCPUs (AMD EPYC).", "vibrations by B3LYP-D4 in C-PCM water, in PySCF, 3 runs (3 to 11 atoms): 7 to 210 s each on 4 vCPUs (AMD EPYC).", "def2-TZVPD single points in PySCF, in four functionals in SMD water, and in ωB97M-V also in C-PCM and a vacuum, 7 runs (33 atoms): 871 to 1,339 s each on 8 vCPUs (AMD EPYC, Intel Xeon).", "def2-TZVPD single points in PySCF, in four functionals in SMD water, and in ωB97M-V also in C-PCM and a vacuum, 5 runs (3 to 20 atoms): 18 to 290 s each on 4 vCPUs (AMD EPYC)."]}